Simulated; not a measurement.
{"formula": "LaRh2O5", "space_group": "Pnma", "property": "relaxed structure and formation energy", "method": {"name": "r²SCAN", "program": "dft", "known_error": "On oxides and halides in our tests, it missed measured formation enthalpies by 0.07 eV per atom and volumes by 1% on average. Its competing phases and elements may have used any of our builds. Put on one zero, their energies agreed within 0.13 meV per atom in nine of ten, but about one magnetic run in fifty ended in another state."}, "notes": ["A learned potential took the relaxation's first steps, and DFT finished it. No distortion of lower symmetry was looked for, except any that an order of spins or orbitals brings, so the crystal may be unstable against one.", "The hull is built from a list of measured and predicted phases of these elements, in the same method. Most of those were relaxed by a learned potential and then loosely by DFT, which in a few left the potential's cell as it was.", "In our tests the cohesive energies of 22 transition metals missed by 0.4 eV per atom on average, and a compound carries its elements' errors in proportion.", "A label such as O1 counts that element's sites, in the structure's order.", "The formation energy is relative to double hcp La, fcc Rh and O₂ molecules.", "Our list of phases has no other structure of this formula, so none was compared.", "Without a U, r²SCAN can turn an insulating oxide or halide with moments into a metal.", "r²SCAN can give a metal moments that are too large, or that the real one lacks, and can choose the wrong order."], "caution": "Some of these results are doubtful; see the notes after them.", "structure": {"cell": {"a": 7.276, "b": 10.053, "c": 5.139}, "sites": [["La", "4c", 0.2378, 0.25, 0.1787], ["Rh", "8d", 0.0791, 0.5586, 0.252], ["O", "4c", 0.3893, 0.25, 0.6051], ["O", "8d", 0.0221, 0.1168, 0.409], ["O", "8d", 0.1677, 0.0455, 0.9232]], "relaxed_in": "r²SCAN", "before_relaxation": {"source": "a guess, made by putting other elements into another crystal's structure, and relaxing or resizing it with learned potentials", "space_group": "Pnma", "cell": {"a": 7.268, "b": 9.995, "c": 5.164}, "sites": [["La", "4c", 0.2357, 0.25, 0.1774], ["Rh", "8d", 0.0804, 0.5589, 0.2511], ["O", "4c", 0.3888, 0.25, 0.6013], ["O", "8d", 0.0192, 0.1168, 0.4107], ["O", "8d", 0.1665, 0.047, 0.9225]]}}, "values": {"formation_energy_eV_per_atom": -1.848, "energy_above_hull_meV_per_atom": 4, "cohesive_energy_eV_per_atom": 5.47, "band_gap_eV": 0.0, "states_at_fermi_level_per_eV_per_atom": 0.27, "unenhanced_sommerfeld_coefficient_mJ_per_K2_per_mol_of_atoms": 0.64, "density_g_per_cm3": 7.5, "volume_Å3_per_atom": 11.75, "magnetic_order": "ferromagnetic", "kind_of_order_is_decided_in_this_method": true, "net_moment_μB_per_formula_unit": 1.0, "dimensions_of_bonding": 3, "is_polar": false, "nearest_neighbours_Å": {"Rh–O": 1.98, "La–O": 2.38}, "neighbours": {"La": "9 O (7 at 2.38 to 2.51 and 2 at 2.93 to 3.15 Å) [2 more O at 3.30 Å]", "Rh": "6 O at 1.98 to 2.09 Å [RhO₆ octahedron, angles 80 to 98°]", "O1": "2 Rh at 2.08 Å (135° apart) and 3 La (1 at 2.45, 1 at 2.93 and 1 at 3.15 Å)", "O2": "2 Rh at 1.98 Å (100° apart) and 2 La at 2.38 and 2.51 Å", "O3": "3 Rh (1 at 2.01, 1 at 2.05 and 1 at 2.09 Å) and 1 La at 2.49 Å"}, "shortest_distances_of_other_pairs_Å": {"Rh–Rh": 3.04, "La–Rh": 3.21, "La–La": 3.71}, "lowest_mixture_of_other_formulas": [{"formula": "LaRhO3", "space_group": "Pnma", "share_of_atoms": 0.625, "formation_energy_eV_per_atom": -2.389, "structure_is_from": "the Materials Project"}, {"formula": "RhO2", "space_group": "P4_2/mnm", "share_of_atoms": 0.375, "formation_energy_eV_per_atom": -0.956, "structure_is_from": "the Materials Project"}], "energy_above_that_mixture_meV_per_atom": 4}, "notes_on_the_results": {"notes": ["The states at the Fermi level are averaged over about 0.1 eV. Its bands overlap so little that this average may be what gives it most of them, so they and the Sommerfeld coefficient are only rough.", "Through its 9 O, La shares faces with 2 La and 2 Rh, edges with 4 Rh, and corners with 4 La and 6 Rh. Through its 6 O, Rh shares a face with 1 La, edges with 2 La and 2 Rh, and corners with 3 La and 5 Rh (Rh–O–Rh 127 to 135°).", "The relaxed crystal is itself among the listed phases, one built by analogy with a form of CeRh₂O₅.", "It has no gap, as the valence and conduction bands overlap, by at least 0.08 eV."]}, "run_times": {"relaxation_and_ground_state": ["The learned potential PET-MAD, first guess at the structure, which DFT may not use (32 atoms): 15 s on 4 vCPUs (Intel Xeon).", "r²SCAN single point, 41 runs: from 14 s (32 atoms, 80 k-points, spin-polarised, light settings) to 2.9 min (32 atoms, 256 k-points, spin-polarised) on 16 vCPUs, summing to 41 min.", "r²SCAN relaxation, 8 runs (spin-polarised): from 65 s (64 atoms, 60 k-points, 5 steps) to 7.5 min (64 atoms, 128 k-points, 2 steps) on 16 vCPUs, summing to 22 min.", "r²SCAN single point with band energies, 4 runs (32 atoms, 256 k-points, spin-polarised): from 57 s (bands at 37 k-points) to 3.5 min (bands at 138 k-points) on 16 vCPUs (Intel Xeon), summing to 8.5 min.", "Together these used 19 vCPU-hours."]}}